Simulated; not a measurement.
{"formula": "Cs2LiNpI6", "space_group": "R-3m", "property": "Bader charges", "method": {"name": "r²SCAN+U (U = 1 eV on Np), with Bader's analysis of the density", "program": "our DFT code", "known_error": "In our tests on over 100 crystals, our DFT code's and VASP's mean charges of an element differed by 0.01 e in the median, and by about 0.3 e at most, in perchlorates, where our DFT code's match a calculation with all the electrons."}, "notes": ["A Bader charge is not an oxidation state: in a salt it's usually smaller, and in an alloy it also counts how the atoms share the space.", "Our own script averages the atoms' charges, and gives any maximum of the density on a bond between two like atoms of a non-metal or metalloid to those atoms.", "The values leave out spin–orbit coupling.", "The remaining notes are on the crystal's structure and ground state.", "The ground state's moments on neptunium are the spins alone, without the orbital moments that spin–orbit coupling brings. The real moments on neptunium, and their order, may be quite different, or they may vanish.", "r²SCAN+U can choose the wrong magnetic order, or give one to a crystal that really has none."], "caution": "The crystal's structure or ground state is in some doubt; see the notes after the results.", "structure": {"cell": {"a": 8.533, "c": 43.153}, "sites": [["Cs", "6c", 0, 0, 0.1243], ["Cs", "6c", 0, 0, 0.2927], ["Li", "3a", 0, 0, 0], ["Li", "3b", 0, 0, 0.5], ["Np", "6c", 0, 0, 0.4154], ["I", "18h", 0.1629, 0.8371, 0.0402], ["I", "18h", 0.1672, 0.8328, 0.4592]], "relaxed_in": "r²SCAN+U (U = 1 eV on Np)", "starting_structure": "a calculated one from the Alexandria database"}, "values": {"mean_charges_e": {"Cs": 0.87, "Li": 0.91, "Np": 1.82, "I": -0.75}, "mean_basin_volumes_Å3": {"Cs": 45.1, "Li": 4.2, "Np": 23.0, "I": 55.3}}, "ground_state": {"method": "r²SCAN+U", "program": "our DFT code", "energy_above_hull_meV_per_atom": 7, "magnetic_order": "ferromagnetic", "kind_of_order_is_decided_in_this_method": false}, "notes_on_the_results": {"notes": ["The remaining notes are on the crystal's structure and ground state.", "The competing phase LiI in space group P6_3mc has its ions in tetrahedra, and isn't the usual form, which is rock salt.", "The magnetic order is undecided, since the lowest states are too close to rank with confidence. The spins lie 7.3 Å or more apart and hardly couple, so they would be paramagnetic at all but the lowest temperatures."]}, "run_times": {"this_property": ["Our DFT code, r²SCAN+U single point with Bader charges (20 atoms, 128 k-points, spin-polarised): 3.0 min on 16 vCPUs (Intel Xeon)."]}}